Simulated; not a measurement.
{"formula": "TlAgTeCl6", "space_group": "P312", "property": "effective masses", "method": {"name": "r²SCAN+rVV10 without spin–orbit coupling or phonons, as the bare bands' conductivity masses, averaged over each edge's carriers at 300 K", "program": "The DFT code and BoltzTraP2 26.3.1"}, "notes": ["A carrier's mass is the harmonic mean over directions.", "The distance to the next band is the least at one k-point, among the states within 0.1 eV of the edge.", "Spin–orbit coupling on its heavy atoms can change the masses markedly.", "Coordinates of k are in the reciprocal axes of the conventional cell.", "The remaining notes are on the crystal's structure and ground state.", "r²SCAN+rVV10 puts Cu's and Ag's filled d levels too high, so such a compound's gap is typically 1 to 2 eV too narrow, and can close.", "With spin–orbit coupling a gap in r²SCAN+rVV10 is usually too narrow, so it needn't be nearer the real one than the gap without."], "caution": "Some of these results are doubtful; see the notes after them.", "structure": {"cell": {"a": 6.925, "c": 6.565}, "sites": [["Tl", "1a", 0, 0, 0], ["Ag", "1d", "1/3", "2/3", 0.5], ["Te", "1f", "2/3", "1/3", 0.5], ["Cl", "6l", 0.3793, 0.0191, 0.7257]], "relaxed_in": "r²SCAN+rVV10", "starting_structure": "a calculated one from the Alexandria database"}, "values": {"electron_mass_mₑ": 1.2, "electron_masses_by_direction_mₑ": {"in the ab plane": 1.4, "along c": 0.89}, "electron_density_of_states_mass_mₑ": 5.1, "effective_density_of_conduction_states_at_300_K_per_cm3": 2.9e+20, "conduction_bottom_at": "near k = (0.14, 0.14, 0.34)", "distance_to_the_next_conduction_band_eV": 0.0, "hole_mass_mₑ": 3.0, "hole_masses_by_direction_mₑ": {"in the ab plane": 3.9, "along c": 2.1}, "hole_density_of_states_mass_mₑ": 4.4, "effective_density_of_valence_states_at_300_K_per_cm3": 2.3e+20, "valence_top_at": "near k = (0.67, −0.33, 0.14)", "distance_to_the_next_valence_band_eV": 0.15}, "ground_state": {"method": "r²SCAN+rVV10", "program": "dft", "energy_above_hull_meV_per_atom": 49, "magnetic_order": "none"}, "notes_on_the_results": {"notes": ["HSE06 puts the valence top at Γ, so the holes' masses may differ from these."], "on_the_method": {"known_error": "We have no test on bands as narrow as its holes', whose masses depend strongly on the functional, and whose real carriers often hop as small polarons."}}, "run_times": {"this_property": ["r²SCAN+rVV10 single point with band energies, 3 runs (9 atoms, 4×4×4 k-mesh): from 15 s (bands at 2 k-points) to 30 s (bands at 23 k-points) on 4 vCPUs (Intel Xeon), summing to 68 s.", "r²SCAN+rVV10 single point with band energies, 4 runs (9 atoms, 4×4×4 k-mesh): from 12 s (bands at 237 k-points) to 29 s (bands at 225 k-points) on 16 vCPUs (Intel Xeon), summing to 85 s.", "BoltzTraP2, band interpolation and Boltzmann transport (9 atoms, 6 bands, 482 irreducible k-points): 23 s on 4 vCPUs (AMD EPYC).", "Together these used 29 vCPU-minutes."]}}